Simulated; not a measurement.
{"formula": "Rb2NaMnBr6", "space_group": "Fm-3m", "property": "band gap", "method": {"name": "HSE06, without phonons or spin–orbit coupling", "program": "dft", "known_error": "In our tests HSE06 and r²SCAN disagreed on which magnets are half-metals, as on Co₂MnSi and Co₂FeSi, and we have no test of one spin's gap against measurement."}, "notes": ["HSE06 exaggerates a metal's splitting of the spins, and can make a half-metal of one that really has no such gap, or no moments.", "The calculation keeps the crystal's symmetry, so it could miss a gap that needs orbitals or charges to order, or atoms to pair.", "The remaining notes are on the crystal's structure and ground state.", "r²SCAN+U+rVV10 can choose the wrong magnetic order, or give one to a crystal that really has none."], "caution": "The crystal's structure or ground state is in some doubt; see the notes after the results.", "values": {"band_gap_eV": 0.0, "gap_of_one_spin_eV": 4.54, "sizes_of_the_largest_moments_within_atomic_spheres_μB": {"Mn": 4.14}}, "structure": {"cell": {"a": 10.73}, "sites": [["Rb", "8c", 0.25, 0.25, 0.25], ["Na", "4a", 0, 0, 0], ["Mn", "4b", 0.5, 0.5, 0.5], ["Br", "24e", 0.2612, 0, 0]], "relaxed_in": "r²SCAN+U+rVV10 (U = 1.7 eV on Mn)", "starting_structure": "a calculated one from the Alexandria database"}, "ground_state": {"method": "r²SCAN+U+rVV10", "program": "dft", "energy_above_hull_meV_per_atom": 49, "band_gap_eV": 0.0, "magnetic_order": "ferromagnetic"}, "notes_on_the_results": {"notes": ["It is a half-metal in HSE06: the minority spin has a gap of 4.54 eV, with the Fermi level about 0.8 eV above the gap's lower edge.", "In r²SCAN+U+rVV10 it is a half-metal too.", "The remaining notes are on the crystal's structure and ground state.", "The Mn ions lie on a symmetry axis and, by a rough count from the net moment, may have their d level partly filled. Uniform strains that split it led to no clearly lower state, but no run started from a Jahn–Teller distortion that alternates from ion to ion. So r²SCAN+U+rVV10 could have missed a gap that needs such a distortion, or an order of the orbitals or charges.", "The crystal comes out as a metal with its U, which suits insulators: a U favours moments, and an order of charges or orbitals that would open a gap can be missed."]}, "run_times": {"this_property": ["HSE06 single point with band energies (10 atoms, 4×4×4 k-mesh, bands at 5 k-points, spin-polarised): 70 s on 16 vCPUs (Intel Xeon).", "HSE06 single point with band energies (10 atoms, 4×4×4 k-mesh, bands at 5 k-points, spin-polarised): 1.8 min on 32 vCPUs (Intel Xeon).", "PBEsol+U single point, 2 runs (10 atoms, 2×2×2 k-mesh, spin-polarised): 8 to 9 s each on 4 vCPUs (Intel Xeon).", "PBEsol+U search for the lowest filling of the orbitals (10 atoms, 2×2×2 k-mesh, spin-polarised, light settings): 5 s on 4 vCPUs (Intel Xeon).", "Together these used 77 vCPU-minutes."]}}